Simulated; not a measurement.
{"material": "ScIn₃ on BeTe(110)", "family": "metallic compounds on III–V and II–VI semiconductors", "design": {"semiconductor": "BeTe", "face": "(110)", "contact": "ScIn3"}, "name": "ScIn₃ on BeTe(110)", "semiconductor": "BeTe", "semiconductor_face": "(110)", "contact": "ScIn3", "contact_structure": "relaxed from COD 1539387", "contact_space_group": "Pm-3m", "spin": "none, so any magnetic order is left out", "terminating_element": null, "segregated_element": null, "method": "Periodic cells of alternating semiconductor and contact, each with two interfaces and its own orientation of the contact, which takes the strain. The learned potential PET-MAD chose each cell's endings and arrangement. Our DFT code then relaxed all but the semiconductor's middle in r²SCAN (PAW, 480 eV). A barrier joins r²SCAN's Fermi level to the bulk's HSE06 band edges through the electrostatic potential in that middle, with spin–orbit coupling in the valence edge. It and the interface energy are means of the cell's two interfaces. The interface energy is against the bulk semiconductor and the strained contact, whose strain energy is the learned potential's, at the chemical potentials given, which are in the middle of any range that is left free, and against the pure element for any added atoms. That with no reservoir has each cell at the potentials that favour it least, of those that the two crystals allow. A relaxation has settled once its forces are under 0.12 eV/Å and the next step promises under 0.03 eV, or once they are under 0.35 eV/Å and two steps have gained under 0.03 eV.", "check_against_measurements": {"summary": "This method failed its comparison with measurements on such contacts. Against 47 published barriers of cleanly laid contacts on III–V crystals, nearly all pure metals and two on an antimony-covered face, it was 0.30 eV off (root mean square), and 0.19 eV too low on average. The difference between two contacts on one crystal was 0.22 eV off, which is worse than the 0.17 eV of predicting none, though the difference between two semiconductors under one metal did beat that. These compounds, the ordered alloys and interface energies are unchecked. So these values are this method's, and aren't known to be a real contact's.", "properties": {}}, "notes": ["every interface is clean and at 0 K; the search lets the outer 3 to 4 Å of each crystal mix, which for a reactive metal can take up most or all of the contact, as that may be only 11 Å thick", "the search is short and can miss the lowest arrangement, and the barriers have no image lowering or band bending", "the k-mesh is shifted to leave out the zone's centre, so states at a band's very edge aren't sampled; a negative barrier means that the Fermi level lies in the band, and its size is rough", "VASP supplied the band edges' small steps from the k-mesh to the true extrema, and the spin–orbit shift", "the comparison with measurements above has no II–VI crystal; in a separate one, electron barriers on ZnS, ZnTe and CdTe were nearly 0.4 eV too low"], "caution": "Some of these results are doubtful; see the notes after them.", "electron_barrier_eV": 1.76, "hole_barrier_eV": 0.64, "hse06_band_gap_eV": 2.41, "interface_energy_J_per_m2": 0.17, "interface_energy_with_no_reservoir_J_per_m2": 0.66, "values_are": "means over the cells", "cells_without_a_result": 0, "barrier_standard_error_eV": 0.23, "barrier_standard_error_is": "from the difference between a cell's two interfaces", "chemical_potentials_against_the_elements_eV": {"Be": -0.47, "Te": -0.47, "Sc": -0.81, "In": -0.27}, "cells": [{"contact_face": "(100)", "contact_strains_percent": [-0.3, -6.0], "area_angstrom2": 113.3, "formula": "Be62In56Sc22Te71", "electron_barrier_eV": 1.76, "hole_barrier_eV": 0.64, "interface_energy_J_per_m2": 0.17, "rough_electron_barriers_at_the_semiconductors_upper_and_lower_faces_from_the_field_in_its_middle_eV": [1.53, 2.0], "k_mesh": [4, 2, 1], "largest_force_eV_per_angstrom": 0.075, "relaxation_settled": true, "thickest_mixed_layer_angstrom": 1.6, "contact_atoms": 78, "contact_atoms_over_3.6_angstrom_from_the_semiconductors": 58, "structure_from_the_learned_potential": {"lattice_angstrom": [[-8.005, 5.66, 0.0], [-4.002, -11.32, 0.0], [2.458, 3.32, 43.937]], "species": ["In", "In", "In", "In", "In", "In", "In", "In", "In", "In", "In", "In", "Sc", "Sc", "Sc", "Sc", "In", "Sc", "In", "In", "In", "Sc", "In", "Te", "Te", "Te", "Te", "Te", "Te", "Te", "Te", "Te", "Be", "Te", "Be", "Be", "Be", "Be", "Be", "Be", "Be", "Be", "Be", "Te", "Te", "Te", "Te", "Te", "Te", "Te", "Te", "Te", "Te", "Be", "Be", "Be", "Be", "Be", "Te", "Te", "Te", "Te", "Te", "Be", "Be", "Be", "Be", "Be", "Te", "Te", "Te", "Te", "Te", "Be", "Be", "Be", "Be", "Be", "Te", "Te", "Te", "Te", "Te", "Be", "Be", "Be", "Be", "Be", "Te", "Te", "Te", "Te", "Te", "Be", "Be", "Be", "Be", "Be", "Te", "Te", "Te", "Te", "Te", "Be", "Be", "Be", "Be", "Be", "Te", "Te", "Te", "Te", "Te", "Be", "Be", "Be", "Be", "Be", "Te", "Te", "Te", "Te", "Te", "Be", "Be", "Be", "Be", "Be", "Be", "Be", "Be", "Be", "Te", "Be", "Te", "Te", "Te", "Te", "Te", "Te", "Be", "Be", "Te", "Te", "Be", "Be", "Be", "Te", "Be", "Be", "Te", "Te", "Te", "Te", "Te", "Sc", "In", "Sc", "In", "Te", "In", "Sc", "Sc", "In", "In", "In", "In", "In", "In", "In", "In", "In", "In", "In", "In", "Sc", "Sc", "Sc", "Sc", "Sc", "Sc", "In", "In", "In", "In", "In", "In", "In", "In", "In", "In", "In", "In", "In", "In", "In", "In", "In", "In", "Sc", "Sc", "Sc", "Sc", "Sc", "Sc", "In", "In", "In", "In", "In", "In"], "cartesian_positions_angstrom": [[-4.622, 0.838, -16.606], [-1.63, 0.11, -16.593], [-4.513, -8.412, -16.537], [-2.649, -2.799, -16.523], [-7.647, -7.6, -16.445], [-5.581, -2.036, -16.442], [-6.472, -4.888, -16.362], [-8.513, -1.001, -16.288], [-7.535, 1.946, -16.2], [-3.498, -5.714, -16.267], [-9.47, -3.936, -16.189], [-6.659, 4.728, -15.94], [-6.202, -0.246, -14.194], [-1.375, -1.519, -14.146], [-5.914, -6.95, -14.117], [-4.376, -3.698, -14.094], [-3.393, 1.445, -14.068], [-10.272, -1.99, -13.978], [-9.395, 1.135, -13.873], [-4.491, -9.797, -13.943], [-7.429, -3.674, -13.611], [-10.058, -5.341, -12.835], [-5.95, 2.262, -12.537], [-3.914, -1.224, -12.526], [-4.005, -6.103, -12.324], [-8.103, -0.961, -12.192], [-7.871, -6.92, -12.066], [-7.999, 4.175, -11.775], [-10.017, -4.162, -10.142], [-1.98, 1.445, -10.128], [-6.049, -4.062, -10.092], [-1.988, -4.11, -9.994], [-3.879, -0.023, -9.96], [-5.948, 1.273, -9.836], [-7.954, -5.54, -9.957], [-4.026, -5.403, -9.914], [-8.099, 0.086, -9.884], [-8.014, 5.747, -9.862], [-6.01, -8.536, -8.073], [-6.02, -2.832, -8.021], [-10.043, -2.785, -8.013], [-1.968, -2.833, -7.979], [-5.965, 2.86, -7.971], [-4.038, -7.054, -8.068], [-3.977, -1.449, -8.002], [-7.986, -7.059, -8.025], [-8.031, -1.431, -7.991], [-7.971, 4.246, -7.953], [-6.004, -4.245, -6.004], [-6.004, 1.415, -6.004], [-2.001, -4.245, -6.004], [-6.004, -9.905, -6.004], [-10.006, -4.245, -6.004], [-4.002, 0.0, -6.004], [-8.005, -5.66, -6.004], [0.0, 0.0, -6.004], [-4.002, -5.66, -6.004], [-8.005, 0.0, -6.004], [-4.002, -1.415, -4.002], [-8.005, -7.075, -4.002], [-8.005, 4.245, -4.002], [-4.002, -7.075, -4.002], [-8.005, -1.415, -4.002], [-6.004, -8.49, -4.002], [-6.004, -2.83, -4.002], [-10.006, -2.83, -4.002], [-2.001, -2.83, -4.002], [-6.004, 2.83, -4.002], [-6.004, -9.905, -2.001], [-6.004, -4.245, -2.001], [-10.006, -4.245, -2.001], [-2.001, -4.245, -2.001], [-6.004, 1.415, -2.001], [-4.002, -5.66, -2.001], [-4.002, 0.0, -2.001], [-8.005, 0.0, -2.001], [-4.002, -11.32, -2.001], [-8.005, -5.66, -2.001], [-4.002, -7.075, 0.0], [-4.002, -1.415, 0.0], [-8.005, -1.415, 0.0], [-8.005, 4.245, 0.0], [-8.005, -7.075, 0.0], [-2.001, -2.83, 0.0], [-6.004, -8.49, 0.0], [-6.004, 2.83, 0.0], [-10.006, -2.83, 0.0], [-6.004, -2.83, 0.0], [-2.001, -4.245, 2.001], [-6.004, -9.905, 2.001], [-6.004, 1.415, 2.001], [-10.006, -4.245, 2.001], [-6.004, -4.245, 2.001], [-4.002, -11.32, 2.001], [-4.002, -5.66, 2.001], [-8.005, -5.66, 2.001], [-8.005, 0.0, 2.001], [-4.002, 0.0, 2.001], [-8.005, 4.245, 4.002], [-4.002, -7.075, 4.002], [-8.005, -7.075, 4.002], [-8.005, -1.415, 4.002], [-4.002, -1.415, 4.002], [-10.006, -2.83, 4.002], [-2.001, -2.83, 4.002], [-6.004, -2.83, 4.002], [-6.004, 2.83, 4.002], [-6.004, -8.49, 4.002], [-10.006, -4.245, 6.004], [-2.001, -4.245, 6.004], [-6.004, -4.245, 6.004], [-6.004, 1.415, 6.004], [-6.004, -9.905, 6.004], [-8.005, 0.0, 6.004], [-4.002, -11.32, 6.004], [-4.002, 0.0, 6.004], [-8.005, -5.66, 6.004], [-4.002, -5.66, 6.004], [-3.998, -7.097, 7.983], [-8.014, -7.088, 7.988], [-8.006, -1.418, 8.006], [-8.007, 4.246, 8.017], [-4.004, -1.402, 8.04], [-6.005, -2.819, 7.986], [-6.012, -8.494, 8.0], [-10.003, -2.842, 8.005], [-6.012, 2.823, 8.006], [-2.003, -2.826, 8.001], [-3.998, -5.675, 9.952], [-8.028, -5.663, 9.964], [-8.024, 5.687, 9.995], [-7.976, -0.027, 10.014], [-6.0, -4.292, 9.943], [-4.015, 0.037, 10.04], [-1.989, -4.27, 9.991], [-10.011, -4.24, 10.028], [-2.009, 1.42, 10.032], [-6.025, 1.424, 10.042], [-8.037, -7.095, 11.93], [-4.005, -7.051, 11.959], [-6.02, -2.946, 11.917], [-2.007, -2.877, 11.98], [-7.949, -1.42, 12.03], [-8.061, 4.3, 12.05], [-6.035, 2.856, 12.029], [-6.034, -8.484, 12.021], [-9.981, -2.817, 12.032], [-3.997, -1.406, 12.084], [-4.029, -5.584, 13.912], [-3.985, -11.106, 13.994], [-2.067, -4.147, 14.051], [-5.915, -4.119, 14.103], [-10.181, -3.956, 14.154], [-5.966, 1.633, 14.17], [-6.043, -9.696, 14.2], [-6.027, -1.229, 14.279], [-8.143, -5.91, 14.675], [-2.189, -1.31, 14.702], [-4.31, -7.348, 15.695], [-8.342, -1.455, 15.928], [-7.432, 4.382, 16.032], [-4.12, 2.815, 16.084], [-8.107, 1.384, 16.123], [-4.292, -1.585, 16.882], [-9.141, -6.103, 17.953], [-1.558, -2.224, 18.02], [-6.212, -7.146, 18.114], [-5.155, -4.234, 18.138], [-2.268, -5.19, 18.167], [-3.143, 1.044, 18.241], [-3.139, -8.131, 18.258], [-8.059, -3.42, 18.25], [-6.175, 2.319, 18.267], [-6.768, -0.579, 18.3], [-4.145, -10.864, 18.327], [-6.173, -2.409, 20.641], [-4.155, -6.126, 20.579], [-10.095, -4.268, 20.574], [-8.169, -8.052, 20.535], [-2.067, -0.519, 20.685], [-8.171, 1.421, 20.504], [-5.03, 0.392, 20.598], [-3.216, -3.257, 20.457], [-9.121, -1.411, 20.435], [-7.123, -5.264, 20.562], [-5.179, -8.949, 20.514], [-7.118, 4.22, 20.47], [-7.163, -0.485, 22.842], [-5.156, -4.26, 22.888], [-3.111, -8.018, 22.826], [-9.173, -6.178, 22.86], [-3.144, 1.407, 22.892], [-1.082, -2.396, 22.875], [-4.126, -1.438, 22.892], [-2.13, -5.189, 22.82], [-8.159, -3.329, 22.881], [-6.188, -7.073, 22.875], [-4.104, -10.865, 22.85], [-6.119, 2.313, 22.858], [-6.143, -2.336, 25.151], [-4.131, -6.145, 25.031], [-10.121, -4.278, 25.144], [-8.183, -8.017, 25.171], [-2.089, -0.525, 25.108], [-8.052, 1.387, 25.151], [-5.11, 0.434, 25.294], [-3.114, -3.321, 25.207], [-9.065, -1.453, 25.294], [-7.189, -5.131, 25.322], [-5.142, -8.996, 25.106], [-7.103, 4.216, 25.323]]}, "structure_relaxed_in_r2scan": {"lattice_angstrom": [[-8.005, 5.66, 0.0], [-4.002, -11.32, 0.0], [2.44, 3.301, 43.925]], "species": ["In", "In", "In", "In", "In", "In", "In", "In", "In", "In", "In", "In", "Sc", "Sc", "Sc", "Sc", "In", "Sc", "In", "In", "In", "Sc", "In", "Te", "Te", "Te", "Te", "Te", "Te", "Te", "Te", "Te", "Be", "Te", "Be", "Be", "Be", "Be", "Be", "Be", "Be", "Be", "Be", "Te", "Te", "Te", "Te", "Te", "Te", "Te", "Te", "Te", "Te", "Be", "Be", "Be", "Be", "Be", "Te", "Te", "Te", "Te", "Te", "Be", "Be", "Be", "Be", "Be", "Te", "Te", "Te", "Te", "Te", "Be", "Be", "Be", "Be", "Be", "Te", "Te", "Te", "Te", "Te", "Be", "Be", "Be", "Be", "Be", "Te", "Te", "Te", "Te", "Te", "Be", "Be", "Be", "Be", "Be", "Te", "Te", "Te", "Te", "Te", "Be", "Be", "Be", "Be", "Be", "Te", "Te", "Te", "Te", "Te", "Be", "Be", "Be", "Be", "Be", "Te", "Te", "Te", "Te", "Te", "Be", "Be", "Be", "Be", "Be", "Be", "Be", "Be", "Be", "Te", "Be", "Te", "Te", "Te", "Te", "Te", "Te", "Be", "Be", "Te", "Te", "Be", "Be", "Be", "Te", "Be", "Be", "Te", "Te", "Te", "Te", "Te", "Sc", "In", "Sc", "In", "Te", "In", "Sc", "Sc", "In", "In", "In", "In", "In", "In", "In", "In", "In", "In", "In", "In", "Sc", "Sc", "Sc", "Sc", "Sc", "Sc", "In", "In", "In", "In", "In", "In", "In", "In", "In", "In", "In", "In", "In", "In", "In", "In", "In", "In", "Sc", "Sc", "Sc", "Sc", "Sc", "Sc", "In", "In", "In", "In", "In", "In"], "cartesian_positions_angstrom": [[-4.615, 0.854, -16.595], [-1.623, 0.124, -16.584], [-4.52, -8.404, -16.527], [-2.629, -2.778, -16.522], [-7.64, -7.599, -16.485], [-5.579, -2.028, -16.478], [-6.477, -4.881, -16.408], [-8.486, -0.98, -16.348], [-7.497, 1.95, -16.209], [-3.49, -5.694, -16.327], [-9.477, -3.886, -16.27], [-6.596, 4.749, -15.892], [-6.188, -0.264, -14.209], [-1.297, -1.545, -14.18], [-5.984, -6.957, -14.105], [-4.345, -3.701, -14.167], [-3.353, 1.368, -14.057], [-10.334, -1.914, -14.088], [-9.39, 1.145, -13.917], [-4.452, -9.783, -13.952], [-7.451, -3.633, -13.738], [-10.059, -5.341, -12.77], [-5.99, 2.274, -12.617], [-3.872, -1.263, -12.549], [-4.064, -6.096, -12.339], [-8.136, -0.984, -12.219], [-7.889, -6.979, -12.011], [-8.013, 4.172, -11.739], [-10.011, -4.178, -10.096], [-1.977, 1.44, -10.113], [-6.056, -4.077, -10.052], [-1.996, -4.13, -9.995], [-3.891, 0.016, -9.9], [-5.959, 1.293, -9.878], [-7.96, -5.553, -9.919], [-4.038, -5.404, -9.89], [-8.092, 0.089, -9.872], [-8.014, 5.747, -9.831], [-6.007, -8.535, -8.062], [-6.019, -2.835, -8.005], [-10.038, -2.78, -7.993], [-1.974, -2.839, -7.98], [-5.974, 2.849, -7.978], [-4.036, -7.06, -8.062], [-3.98, -1.454, -7.993], [-7.99, -7.074, -8.009], [-8.025, -1.431, -7.989], [-7.979, 4.238, -7.948], [-6.004, -4.245, -6.004], [-6.004, 1.415, -6.004], [-2.001, -4.245, -6.004], [-6.004, -9.905, -6.004], [-10.006, -4.245, -6.004], [-4.002, 0.0, -6.004], [-8.005, -5.66, -6.004], [0.0, 0.0, -6.004], [-4.002, -5.66, -6.004], [-8.005, 0.0, -6.004], [-4.002, -1.415, -4.002], [-8.005, -7.075, -4.002], [-8.005, 4.245, -4.002], [-4.002, -7.075, -4.002], [-8.005, -1.415, -4.002], [-6.004, -8.49, -4.002], [-6.004, -2.83, -4.002], [-10.006, -2.83, -4.002], [-2.001, -2.83, -4.002], [-6.004, 2.83, -4.002], [-6.004, -9.905, -2.001], [-6.004, -4.245, -2.001], [-10.006, -4.245, -2.001], [-2.001, -4.245, -2.001], [-6.004, 1.415, -2.001], [-4.002, -5.66, -2.001], [-4.002, 0.0, -2.001], [-8.005, 0.0, -2.001], [-4.002, -11.32, -2.001], [-8.005, -5.66, -2.001], [-4.002, -7.075, 0.0], [-4.002, -1.415, 0.0], [-8.005, -1.415, 0.0], [-8.005, 4.245, 0.0], [-8.005, -7.075, 0.0], [-2.001, -2.83, 0.0], [-6.004, -8.49, 0.0], [-6.004, 2.83, 0.0], [-10.006, -2.83, 0.0], [-6.004, -2.83, 0.0], [-2.001, -4.245, 2.001], [-6.004, -9.905, 2.001], [-6.004, 1.415, 2.001], [-10.006, -4.245, 2.001], [-6.004, -4.245, 2.001], [-4.002, -11.32, 2.001], [-4.002, -5.66, 2.001], [-8.005, -5.66, 2.001], [-8.005, 0.0, 2.001], [-4.002, 0.0, 2.001], [-8.005, 4.245, 4.002], [-4.002, -7.075, 4.002], [-8.005, -7.075, 4.002], [-8.005, -1.415, 4.002], [-4.002, -1.415, 4.002], [-10.006, -2.83, 4.002], [-2.001, -2.83, 4.002], [-6.004, -2.83, 4.002], [-6.004, 2.83, 4.002], [-6.004, -8.49, 4.002], [-10.006, -4.245, 6.004], [-2.001, -4.245, 6.004], [-6.004, -4.245, 6.004], [-6.004, 1.415, 6.004], [-6.004, -9.905, 6.004], [-8.005, 0.0, 6.004], [-4.002, -11.32, 6.004], [-4.002, 0.0, 6.004], [-8.005, -5.66, 6.004], [-4.002, -5.66, 6.004], [-3.997, -7.09, 7.987], [-8.012, -7.086, 7.979], [-8.005, -1.418, 8.002], [-8.005, 4.246, 8.014], [-4.002, -1.403, 8.035], [-6.002, -2.821, 7.987], [-6.008, -8.49, 8.001], [-10.003, -2.841, 8.007], [-6.007, 2.826, 8.004], [-2.0, -2.828, 8.005], [-3.992, -5.675, 9.968], [-8.021, -5.667, 9.958], [-8.02, 5.686, 9.992], [-7.976, -0.029, 10.014], [-5.996, -4.287, 9.937], [-4.008, 0.036, 10.038], [-1.983, -4.266, 9.996], [-10.009, -4.242, 10.021], [-2.003, 1.423, 10.022], [-6.024, 1.422, 10.03], [-8.018, -7.101, 11.905], [-3.992, -7.05, 11.97], [-6.035, -2.941, 11.903], [-1.996, -2.872, 11.975], [-7.953, -1.422, 12.018], [-8.05, 4.312, 12.047], [-6.022, 2.864, 12.006], [-6.013, -8.482, 12.014], [-9.979, -2.832, 12.04], [-3.998, -1.414, 12.069], [-4.023, -5.591, 13.93], [-3.962, -11.111, 14.018], [-2.067, -4.142, 14.054], [-5.934, -4.143, 14.045], [-10.134, -3.998, 14.16], [-5.945, 1.58, 14.113], [-6.007, -9.686, 14.198], [-6.018, -1.258, 14.297], [-8.111, -5.977, 14.658], [-2.174, -1.291, 14.66], [-4.354, -7.242, 15.796], [-8.349, -1.416, 15.928], [-7.394, 4.392, 16.05], [-4.191, 2.784, 16.122], [-8.072, 1.407, 16.103], [-4.244, -1.513, 16.887], [-9.144, -6.123, 17.986], [-1.552, -2.209, 17.982], [-6.232, -7.16, 18.113], [-5.145, -4.196, 18.124], [-2.275, -5.166, 18.202], [-3.138, 1.065, 18.289], [-3.125, -8.154, 18.269], [-8.063, -3.42, 18.27], [-6.196, 2.31, 18.304], [-6.745, -0.609, 18.292], [-4.134, -10.892, 18.34], [-6.175, -2.393, 20.69], [-4.173, -6.124, 20.591], [-10.103, -4.275, 20.634], [-8.177, -8.046, 20.558], [-2.112, -0.531, 20.698], [-8.172, 1.404, 20.548], [-5.076, 0.409, 20.612], [-3.201, -3.271, 20.501], [-9.14, -1.415, 20.439], [-7.135, -5.246, 20.569], [-5.179, -8.959, 20.542], [-7.14, 4.219, 20.485], [-7.168, -0.482, 22.845], [-5.143, -4.271, 22.872], [-3.106, -8.015, 22.84], [-9.163, -6.168, 22.869], [-3.148, 1.406, 22.879], [-1.084, -2.39, 22.853], [-4.135, -1.432, 22.88], [-2.144, -5.199, 22.828], [-8.161, -3.328, 22.889], [-6.178, -7.077, 22.864], [-4.106, -10.863, 22.845], [-6.116, 2.32, 22.88], [-6.16, -2.354, 25.101], [-4.149, -6.143, 25.043], [-10.132, -4.247, 25.161], [-8.155, -8.032, 25.145], [-2.089, -0.527, 25.064], [-8.106, 1.411, 25.107], [-5.135, 0.43, 25.256], [-3.12, -3.325, 25.182], [-9.076, -1.441, 25.284], [-7.201, -5.139, 25.304], [-5.152, -8.996, 25.095], [-7.088, 4.234, 25.309]]}}], "notes_on_the_results": {"notes": ["in cell 1 the two interfaces together are rich in the semiconductor's anions, as the search could choose among a face's endings and add atoms; a real contact with fewer to draw on could have another barrier", "in its cell the two crystals have mixed, so the interface isn't abrupt: the barrier there is that of the mixed layer found, and not of the contact's own crystal and face, and the interface energy includes the heat of that reaction, as far as this thin cell and short search let it go", "the search could add or remove atoms at the chemical potentials given, as if from a reservoir, and the interface energy includes what that gained; had the two crystals been their only source, with pure elements left over, the same cells would give 0.66 J/m², or less if those elements reacted in turn"]}, "run_times": ["structure search with the learned potential PET-MAD, 2 runs (152 to 211 atoms): 573 to 948 s each on 16 vCPUs (AMD EPYC).", "r²SCAN relaxation in our DFT code (211 atoms): 466 s on 60 vCPUs (Intel Xeon).", "r²SCAN single point in our DFT code (211 atoms): 1,232 s on 60 vCPUs (Intel Xeon)."]}